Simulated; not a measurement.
{"formula": "Ta2Te", "space_group": "P4/nmm", "property": "band gap", "method": {"name": "HSE06, without phonons or spin–orbit coupling", "program": "dft", "known_error": "In our tests HSE06 closed several narrow gaps, of up to 0.3 eV, and an optical one of 0.75 eV. A zero can also be false where the real crystal has a lower symmetry."}, "notes": ["The calculation keeps the crystal's symmetry, so it could miss a gap that needs orbitals or charges to order, or atoms to pair."], "structure": {"origin_choice": 2, "cell": {"a": 3.447, "c": 10.876}, "sites": [["Ta", "2c", 0.25, 0.25, 0.0704], ["Ta", "2c", 0.25, 0.25, 0.7891], ["Te", "2c", 0.25, 0.25, 0.3513]], "relaxed_in": "r²SCAN+rVV10", "starting_structure": "a calculated one, made by putting other elements into a structure from the Materials Project or the Crystallography Open Database and relaxing it with the learned potential PET-OMat"}, "values": {"band_gap_eV": 0.0, "band_gap_with_spin_orbit_eV": null}, "ground_state": {"method": "r²SCAN+rVV10", "program": "dft", "energy_above_hull_meV_per_atom": 2, "band_gap_eV": 0.0, "band_gap_with_spin_orbit_eV": 0.0, "magnetic_order": "none"}, "notes_on_the_results": {"notes": ["HSE06 with spin–orbit coupling wasn't run, since so plain a metal would have no gap with it either."]}, "run_times": {"this_property": ["HSE06 single point with band energies (6 atoms, 128 k-points, bands at 7 k-points): 2.0 min on 16 vCPUs (Intel Xeon).", "HSE06 single point (6 atoms, 128 k-points): 23 s on 16 vCPUs (Intel Xeon).", "Together these used 38 vCPU-minutes."]}}